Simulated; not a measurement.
{"material": "amorphous In₇₈Ga₁₇Sn₅ oxide", "family": "amorphous oxide semiconductors", "design": {"base": "In", "second": "Sn", "second_percent": 5, "third": "Ga", "third_percent": 17, "fourth": null, "fourth_percent": 0}, "nominal_atomic_percent": {"Ga": 6.73, "In": 30.89, "O": 60.4, "Sn": 1.98}, "method": "One cell of this glass, which learned potentials quenched from the melt and DFT then relaxed. One cell's values scatter about the glass's. Springs kept the hot anions from pairing. So fast a quench leaves more disorder than a real glass has, and the composition may really crystallise or unmix. VASP then calculated the cells in r²SCAN+rVV10 at one k-point, without spin. A cell counts as relaxed if no force is over 0.15 eV/Å. A learned potential proposes how the ions follow a strain or a field, and directions in which it slides are pinned. That can leave one cell's modulus a fifth too high. The moduli are Voigt's averages, an upper bound. Neighbours are counted within 1.32 times the cation's usual distance to its three nearest anions, and their means are over the cations. The mean bond length averages each kind of bond's median. The formation energy is from the elements' crystals and molecules, whose runs had their own cutoff and k-meshes, with no correction. The electrons' responses are plain r²SCAN's. The spectrum is of independent electrons on a finer mesh, with the empty bands raised by HSE06's shift. Tauc's line is fitted where α is 30,000 to 200,000 per cm, and no gap is given where it ends well below the cells' lowest transitions. The index is at 633 nm, from ε∞ in a finite field, with that spectrum's dispersion.", "check_against_measurements": {"summary": "Against measurements on dense films and bulk glasses of oxides and oxynitrides, this method's mean error, and its root-mean-square error in a change, were: density 1% low and 5% (45 cases); Young's modulus 18% low and 21% (29 cases); index 1% high and 3% (34 cases); dielectric constant κ 3% low and 37% (76 cases); Tauc gap 13% low and 23% (31 cases, and 1 with no value). Over amorphous materials of all sorts, they were 1% high and 2% for 50 bond lengths, and 1% high and 13% for 53 coordination numbers. No formation energy or thermal conductivity was compared.", "properties": {"density": {"bar": "met", "least_change_taken_as_resolved": "12%"}, "Young's modulus": {"bar": "missed, with an error in a change of 21% (23% among films), against a bar of 11% and 64% for predicting no change", "least_change_taken_as_resolved": "26%"}, "refractive index": {"bar": "missed, with an error in a change of 4.1% among films, against a bar of 3.5% and 19% for predicting no change", "least_change_taken_as_resolved": "7%"}, "dielectric constant κ": {"bar": "missed, with an error in a change of 37% (45% among films), against a bar of 15% and 90% for predicting no change", "least_change_taken_as_resolved": "57%"}, "mean bond length": {"bar": "missed, with an error in a change of 2.7% among films, against a bar of 2% and 22% for predicting no change", "least_change_taken_as_resolved": "4%"}, "mean coordination number": {"bar": "missed, with an error in a change of 13% (15% among films), against a bar of 10% and 69% for predicting no change", "least_change_taken_as_resolved": "17%"}}}, "atoms_in_the_cell": {"Ga": 7, "In": 31, "O": 61, "Sn": 2}, "density_g_per_cm3": 6.596, "youngs_modulus_gpa": 87.522, "mean_coordination": 5.35, "mean_bond_length_angstrom": 2.111, "formation_energy_ev_per_atom": -1.803, "bulk_modulus_gpa": 90.418, "shear_modulus_gpa": 32.69, "failures": [], "structure_from_the_learned_potential": {"cubic_cell_side_angstrom": 10.997, "positions_angstrom": {"Ga": [[2.993, 6.761, 9.028], [9.943, 9.442, 6.845], [10.073, 3.15, 5.006], [6.946, 6.355, 3.279], [10.964, 0.041, 4.557], [9.417, 4.398, 7.932], [10.618, 9.235, 0.933]], "In": [[5.338, 5.394, 0.838], [4.436, 6.828, 5.475], [1.389, 8.45, 3.986], [8.96, 1.379, 7.261], [1.571, 0.846, 10.875], [9.087, 6.567, 5.482], [8.409, 9.633, 9.801], [3.665, 3.637, 5.453], [4.534, 1.096, 7.165], [9.772, 1.147, 1.799], [1.376, 2.867, 3.02], [8.144, 6.59, 10.904], [6.778, 3.985, 6.049], [10.573, 3.31, 10.442], [3.537, 3.448, 9.227], [1.266, 5.624, 5.868], [6.091, 6.104, 8.338], [2.571, 8.515, 0.817], [6.853, 0.46, 1.228], [4.176, 1.971, 1.167], [1.122, 1.719, 7.437], [2.293, 9.255, 7.256], [8.613, 9.343, 3.635], [6.47, 1.016, 4.381], [6.767, 9.266, 6.604], [5.303, 8.627, 2.194], [8.08, 3.683, 2.168], [10.44, 6.035, 2.669], [0.029, 6.888, 8.895], [6.975, 2.908, 9.877], [5.271, 9.428, 9.569]], "O": [[3.784, 3.995, 0.855], [10.345, 9.301, 5.008], [7.646, 10.462, 5.142], [8.231, 2.432, 5.581], [4.681, 10.921, 5.199], [4.265, 5.542, 9.477], [0.153, 6.755, 4.514], [9.443, 4.323, 3.72], [7.714, 5.012, 7.59], [5.156, 0.693, 2.624], [7.31, 5.654, 4.978], [7.108, 9.694, 2.273], [2.507, 0.918, 1.921], [9.431, 10.584, 0.352], [6.331, 4.681, 2.606], [8.832, 2.638, 0.494], [1.085, 4.802, 2.126], [10.64, 1.716, 3.831], [1.644, 4.109, 10.109], [5.666, 10.496, 7.832], [4.987, 5.037, 6.617], [10.325, 5.788, 6.959], [8.686, 2.75, 8.791], [0.905, 3.742, 4.953], [5.505, 7.689, 7.062], [10.305, 10.307, 2.714], [5.462, 2.434, 5.596], [7.876, 1.551, 2.799], [0.333, 1.625, 9.354], [6.765, 10.808, 10.295], [9.723, 8.026, 10.504], [10.402, 3.058, 6.94], [3.397, 1.567, 10.246], [3.049, 5.451, 4.723], [0.439, 2.237, 1.129], [5.4, 2.662, 8.504], [6.58, 7.033, 1.403], [8.555, 8.147, 6.694], [1.714, 10.515, 4.576], [1.798, 6.196, 7.808], [3.1, 2.231, 4.014], [0.563, 7.92, 1.989], [10.713, 0.403, 6.444], [9.939, 5.173, 9.562], [3.233, 9.154, 2.867], [4.447, 9.397, 0.454], [6.768, 5.051, 10.262], [2.624, 0.227, 7.542], [9.114, 5.383, 1.246], [3.43, 8.524, 8.889], [5.646, 7.556, 3.939], [6.143, 2.396, 0.674], [1.672, 6.923, 10.433], [1.167, 9.842, 0.092], [2.601, 7.987, 5.672], [6.953, 7.919, 9.532], [0.313, 8.733, 7.863], [8.684, 10.422, 7.903], [8.658, 7.276, 3.428], [2.868, 2.879, 7.268], [3.592, 6.659, 1.255]], "Sn": [[2.228, 5.288, 0.623], [3.393, 0.159, 3.646]]}}, "structure_relaxed_by_dft": {"cubic_cell_side_angstrom": 10.982, "positions_angstrom": {"Ga": [[2.988, 6.771, 9.014], [9.924, 9.44, 6.853], [10.057, 3.145, 5.005], [6.942, 6.346, 3.293], [10.965, 0.031, 4.559], [9.392, 4.404, 7.936], [10.603, 9.223, 0.918]], "In": [[5.321, 5.36, 0.874], [4.431, 6.817, 5.462], [1.392, 8.419, 3.979], [8.94, 1.383, 7.271], [1.593, 0.829, 10.832], [9.089, 6.581, 5.487], [8.383, 9.625, 9.799], [3.64, 3.63, 5.39], [4.518, 1.097, 7.135], [9.789, 1.148, 1.805], [1.362, 2.904, 3.007], [8.121, 6.576, 10.884], [6.741, 3.976, 6.06], [10.566, 3.307, 10.437], [3.53, 3.454, 9.173], [1.283, 5.625, 5.862], [6.063, 6.103, 8.347], [2.565, 8.506, 0.823], [6.867, 0.475, 1.218], [4.164, 1.964, 1.18], [1.118, 1.734, 7.411], [2.287, 9.256, 7.222], [8.612, 9.34, 3.616], [6.467, 1.016, 4.372], [6.734, 9.242, 6.567], [5.312, 8.613, 2.186], [8.052, 3.668, 2.172], [10.407, 6.04, 2.657], [0.026, 6.881, 8.89], [6.952, 2.906, 9.858], [5.257, 9.436, 9.547]], "O": [[3.747, 3.983, 0.934], [10.333, 9.269, 5.011], [7.638, 10.444, 5.127], [8.202, 2.419, 5.584], [4.668, 10.895, 5.192], [4.248, 5.531, 9.488], [0.158, 6.731, 4.505], [9.448, 4.303, 3.698], [7.678, 5.002, 7.602], [5.173, 0.667, 2.617], [7.324, 5.632, 4.991], [7.128, 9.668, 2.23], [2.532, 0.814, 1.868], [9.411, 10.591, 0.352], [6.303, 4.659, 2.648], [8.837, 2.624, 0.51], [1.049, 4.811, 2.094], [10.643, 1.714, 3.833], [1.644, 4.104, 10.086], [5.656, 10.489, 7.804], [4.949, 5.029, 6.616], [10.312, 5.788, 6.965], [8.685, 2.748, 8.806], [0.937, 3.728, 4.961], [5.482, 7.676, 7.06], [10.323, 10.285, 2.709], [5.434, 2.436, 5.555], [7.883, 1.536, 2.806], [0.345, 1.634, 9.334], [6.747, 10.827, 10.267], [9.701, 8.019, 10.501], [10.381, 3.065, 6.93], [3.414, 1.592, 10.215], [3.054, 5.453, 4.657], [0.479, 2.23, 1.128], [5.408, 2.668, 8.456], [6.564, 7.009, 1.416], [8.529, 8.136, 6.714], [1.735, 10.483, 4.598], [1.796, 6.154, 7.807], [3.101, 2.224, 3.929], [0.566, 7.904, 1.984], [10.691, 0.407, 6.441], [9.916, 5.181, 9.574], [3.239, 9.107, 2.875], [4.444, 9.372, 0.446], [6.74, 5.04, 10.261], [2.61, 0.24, 7.532], [9.065, 5.372, 1.257], [3.421, 8.536, 8.864], [5.672, 7.588, 3.968], [6.136, 2.427, 0.691], [1.661, 6.923, 10.418], [1.165, 9.814, 0.055], [2.58, 7.936, 5.677], [6.932, 7.917, 9.53], [0.317, 8.726, 7.868], [8.661, 10.42, 7.907], [8.654, 7.27, 3.429], [2.865, 2.882, 7.222], [3.59, 6.65, 1.255]], "Sn": [[2.225, 5.288, 0.612], [3.395, 0.131, 3.619]]}}, "run_times": ["melt and quench on the learned potential PET-MAD-S 1.6 (with VASP's single points, to correct its pressure), 6 runs (101 atoms): 2,179 to 6,598 s each on 16 vCPUs (AMD EPYC, Intel Xeon).", "r²SCAN+rVV10 relaxation in VASP, 6 runs (101 atoms): 671 to 4,947 s each on 16 vCPUs (AMD EPYC, Intel Xeon).", "r²SCAN response to a field in VASP, 4 runs (101 atoms): 2,218 to 4,025 s each on 16 vCPUs (AMD EPYC).", "r²SCAN+rVV10 force constants in VASP, 4 runs (101 atoms): 2,040 to 2,564 s each on 16 vCPUs (AMD EPYC).", "r²SCAN+rVV10 elastic constants in VASP, 6 runs (101 atoms): 2,600 to 3,949 s each on 16 vCPUs (AMD EPYC, Intel Xeon).", "HSE06 levels in VASP, 4 runs (101 atoms): 262 to 386 s each on 16 vCPUs (AMD EPYC).", "r²SCAN optical spectrum in VASP, 4 runs (101 atoms): 1,193 to 2,217 s each on 16 vCPUs (AMD EPYC, Intel Xeon)."]}